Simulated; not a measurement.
{"formula": "HfTa(PO4)3", "space_group": "R3c", "property": "lattice thermal conductivity", "of": {"temperature_K": 600}, "method": {"name": "the phonons' Boltzmann equation with three-phonon, four-phonon and isotope scattering, and wave-like tunnelling between branches, on forces from r²SCAN", "program": "The DFT code, phono3py 4.13 and FourPhonon 1.3, with our own scripts for the force constants", "known_error": "In our tests near 300 K, some in PBEsol, crystals that were too anharmonic for this method or had imaginary modes came out at 0.3 to 4 times the measured value."}, "notes": ["The crystal is taken as perfectly ordered, and any mixing of its elements on one kind of site, as in a solid solution, would usually lower the conductivity, and greatly if their masses differ widely.", "An element's sites are numbered in the order in which the structure lists them.", "Wavevectors q are in the reciprocal axes of the conventional cell.", "The values leave out spin–orbit coupling.", "The remaining notes are on the crystal's structure and ground state.", "In a wide-gap oxide of Ti, V, Nb, Ta, Mo or W, the gap in r²SCAN is typically 0 to 15% below the measured edge of absorption, by our tests."], "caution": "Some of these results are doubtful; see the notes after them.", "structure": {"cell": {"a": 8.774, "c": 22.51}, "sites": [["Hf", "6a", 0, 0, -0.0016], ["Ta", "6a", 0, 0, 0.215], ["P", "18b", 0.0564, 0.3805, 0.2745], ["O", "18b", 0.0225, 0.1966, 0.5534], ["O", "18b", 0.0445, 0.1999, 0.2649], ["O", "18b", 0.1447, 0.4601, 0.618], ["O", "18b", 0.1742, 0.4663, 0.3296]], "relaxed_in": "r²SCAN", "starting_structure": "a calculated one from the Materials Project"}, "values": {"conductivity_W_per_m_K": null}, "ground_state": {"method": "r²SCAN", "program": "dft", "energy_above_hull_meV_per_atom": 0, "magnetic_order": "none"}, "notes_on_the_results": {"notes": ["The conductivity isn't settled, since the calculation gives its phonons a mean width of 15.2% of their frequencies, counting none as over 100%, which is too wide for the method, whose limit is 8%. That width may be the method's error, since the crystal has stiff bonds, with phonons up to 1294 cm⁻¹, and where such bonds swing, as in a molecular ion, this method can overstate four-phonon scattering. Without four-phonon scattering, whose calculated rates are unsure once they are so high, the mean width would be 5.3%. The fitted force constants give no imaginary phonon.", "The solution itself came to 0.94 W/(m K), as a mean over directions. That and the figures below may be far off, and count as no values. In our tests, crystals that were too anharmonic mostly came out at 0.4 to 0.9 times their measured conductivities, but CuI at 4 times. The force constants were fitted to the forces in 48 randomly displaced supercells, with Born charges found by perturbation theory with r²SCAN.", "By direction, the solution came to 0.95 W/(m K) in the plane of a and b, and 0.90 along c.", "The heat capacity is 2.41 MJ/(m³ K). In displacements as large as classical thermal motion's, the cubic forces are 18% of the harmonic ones. The strongest bonds set that figure, which says little of a loosely held atom. Over all the modes, most of which carry little heat, the phonons' widths are on average 15.2% of their frequencies, and would be 5.3% without four-phonon scattering. Four-phonon collisions make 51% of the scattering of those that carry the heat.", "Half of the heat is carried by phonons below 113 cm⁻¹, and nine tenths below 401, in a spectrum that reaches 1294 and whose widest gap runs from 651 to 932. Half is carried by free paths of over 0.45 nm, in modes that hold 4.5% of the heat capacity. Half is carried by phonons that are faster than 1.9 km/s, and half by those that live longer than 0.30 ps. These medians follow whichever modes still carry the heat, so more scattering can raise them.", "By frequency, in steps of 100 cm⁻¹ from zero, the shares of the heat are 44, 30, 7, 8, 3 and 4%, with 3% above 600. By branch, counted from the lowest at each wavevector, the first 6 carry 16, 7, 2, 1, 5 and 2%, and the other 96 together 66%.", "These are the 8 modes with the largest shares of the heat on this mesh of 225 wavevectors, each with its number of equivalent wavevectors, its frequency, speed and lifetime, and their joint share: branch 1 at q = (0, 1/5, 1/3), ×6, 27 cm⁻¹, 3.8 km/s, 1.6 ps, 5.0%; branch 1 at q = (1/5, 0, 2/3), ×6, 31 cm⁻¹, 3.2 km/s, 1.1 ps, 1.8%; branch 5 at q = (1/5, 0, 0), ×6, 61 cm⁻¹, 5.7 km/s, 0.19 ps, 1.7%; branch 5 at q = (0, 1/5, 1/3), ×6, 70 cm⁻¹, 4.6 km/s, 0.33 ps, 1.6%; branch 8 at q = (1/5, 1/5, 1), ×12, 90 cm⁻¹, 3.3 km/s, 0.46 ps, 1.5%; branch 1 at q = (1/5, 0, 0), ×6, 31 cm⁻¹, 3.4 km/s, 0.43 ps, 1.4%; branch 2 at q = (0, 0, 1/3), ×2, 16 cm⁻¹, 3.4 km/s, 2.4 ps, 1.2%; branch 1 at q = (0, 0, 1/3), ×2, 16 cm⁻¹, 3.4 km/s, 2.4 ps, 1.2%. The modes nearest Γ also stand for the longer waves that the mesh misses, so their shares, and those of the lowest frequencies, depend on the mesh. The four-phonon rates are sampled at random, so the lifetime and share of a mode that is scattered mostly that way can be far off.", "It would be 47% higher without four-phonon scattering, the same with one isotope of each element, and the same by relaxation times. Tunnelling between modes gives 82% of it, or 0.77 W/(m K), which is left out of the shares of the heat above. In grains of 100 nm, whose walls scatter every phonon, it is 0.93 W/(m K), or 99% as much. That includes 0.77 W/(m K) of tunnelling, which was calculated again with the walls' scattering added to the modes' widths. Of the heat in those grains, tunnelling aside, half is carried below 114 cm⁻¹ and nine tenths below 402, and the lowest three branches carry 25%. With tunnelling, the conductivity within such a grain is 0.95 W/(m K) along a, 0.95 along b and 0.90 along c. Tunnelling isn't calculated again for the mean values without four-phonon scattering and with one isotope of each element, but is held at 0.77 W/(m K).", "By the fitted force constants, the lowest optical mode at Γ is 48 cm⁻¹, with 83% of its kinetic energy on O (33% on O1 and 27% on O4); and the lowest mode of the waves that double the cell, at q = (1/2, 0, 1/2), is 33 cm⁻¹, with 62% of its kinetic energy on O (19% on O1 and 16% on O3), 15% on P and 13% on Hf. Under 40 cm⁻¹ the fit can be off by tens of cm⁻¹, and can hide a weak instability. A mode can be low because its atoms are heavy, so these shares needn't show which atom is held most loosely.", "At 600 K its phonons are strongly damped. Heat then also shifts their frequencies, which is left out, and can change the value by a third or more. The widths and the four-phonon share may be too high, and the conductivity too low, since the crystal has stiff bonds, with phonons up to 1294 cm⁻¹, and where such bonds swing, as in a molecular ion, this method can overstate four-phonon scattering.", "A separate calculation of its harmonic spectrum, by frozen waves, found no imaginary mode at its own wavevectors."]}, "run_times": {"this_property": ["Drawing of randomly displaced supercells: 3 s on 4 vCPUs (AMD EPYC).", "r²SCAN single point, 52 runs: from 9 s (102 atoms, 2 k-points) to 48 s (136 atoms, 2×2×2 k-mesh) on 16 vCPUs (AMD EPYC), summing to 20 min.", "r²SCAN DFPT permittivity and Born charges with their ground state (34 atoms, 25 k-points, further k-points of its own for the field's response): 22 s on 16 vCPUs (AMD EPYC).", "phono3py and FourPhonon, phonon Boltzmann transport with three-phonon scattering and randomly sampled four-phonon processes, after a fit of force constants to given forces (34 atoms, 225 three-phonon q-points): 11 min on 16 vCPUs (AMD EPYC).", "Together these used 8.2 vCPU-hours."]}}